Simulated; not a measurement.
{"formula": "PbSe", "space_group": "Fm-3m", "property": "a dopant's or impurity's charge states, levels and formation energy", "of": {"defect": "Mn on Pb's site"}, "series": ["Guests on Pb's site in PbSe (Fm-3m)", "Mn on Pb's site in different crystals"], "results": {"r²SCAN+rVV10": {"method": {"name": "r²SCAN+rVV10 supercell at one k-point, searched from several starting structures in PBEsol, corrected for its size, and set against HSE06's band edges, with the energies of the states that are stable or nearly so from a larger supercell of 128 atoms at four k-points", "program": "VASP 6.6.1 for the supercells and the alignment of the band edges, and our DFT code for the host's permittivities, gap in HSE06 and competing phases, with our own scripts for the search, the relaxations and the size correction", "known_error": "As it's run here, against 45 measured levels of 3d metals on a site (19 in Si or Ge), this method was 0.21 eV off on average, or 17% of the gap (101% at worst), and mostly too high, where guessing mid-gap is 24% off. Any that it didn't find in the gap (8) count as at its edge. That missed our pass mark, since it often mistook the change from one guest to another. As it's run here, 30 levels of 3d metals were 0.19 eV from measured ones on average, or 22% of their mean depth, and mostly too high. Any that it didn't find in the gap (1) count as at its edge. For impurities of all sorts it missed our pass mark in Ge, since it lacked over a fifth of the levels and it often mistook the change from one guest to another: 29 levels were 24% of the gap off on average, and mostly too high. The tests of the method as it's run here weren't blind: the calculation, and our rules for which values count, were refined after results on those cases had been seen, though nothing was fitted to them. With earlier builds and no larger supercell, a blind test passed our mark on 28 levels of Ti to Cu, nearly all in tetrahedral semiconductors, whose depths were 0.18 eV from measured ones on average (21% of the mean depth), though both in gaps of over 3.5 eV were 0.8 eV too high. Formation energies were checked only for 8 interstitial 3d metals in Si, and were 0.43 eV (16%) from measured ones on average, and mostly too low.", "formation_energies": "They are VASP's, all shifted by under 0.01 eV, which is our DFT code's difference from it on single points at a charge of 0, each with its own elements. That is because VASP's PAW files here are lighter."}, "values": {"host_band_gap_in_HSE06_eV": 0.72, "stable_charges": [0], "transition_levels": [], "formation_energy_with_fermi_level_at_valence_band_top_eV": {"0": 0.49}, "formation_energy_with_fermi_level_in_mid_gap_eV": 0.49, "growth_for_these_energies": {"favours_the_defect": "most", "chemical_potentials_from_elements_at_0_K_eV": {"Mn": -0.66, "Pb": 0.0}, "in_equilibrium_with": ["solid MnSe from the Materials Project"]}, "unpaired_electrons": {"0": 5}}, "bader_charges": {"method": "Bader's partition of r²SCAN+rVV10's density in our DFT code, on VASP's structures and spins, in units of e. They are usually much smaller than formal charges.", "by_the_cell's_charge": {"0": {"guest": 1.18, "atom_that_it_replaces": 0.96, "nearest_neighbours": [{"element": "Se", "count": 6, "mean_charge": -0.99, "in_the_perfect_crystal": -0.96}]}}}, "second_code": {"method": "Our DFT code repeated the stable states in r²SCAN+rVV10 as single points on VASP's structures and spins, with its own PAW files and its own energies of the elements. It then searched each for a lower electronic state, with the spin free and the atoms held. The structures, the band edges, any change in a larger supercell and any hydrogen-like estimate are taken from the first calculation, so those aren't checked.", "formation_energy_from_the_elements_in_mid_gap": {"VASP_eV": -0.17, "dft_eV": -0.17, "difference_as_percent": -0.6}, "search_by_charge": {"0": "It found no state more than 0.05 eV lower."}}}, "HSE06": {"method": {"name": "HSE06 supercell at one k-point, with the atoms relaxed from where r²SCAN+rVV10 left them after a search in PBEsol, and corrected for its size, with r²SCAN+rVV10's changes of energy in a larger supercell of 128 atoms at four k-points", "program": "Our DFT code, after the semilocal runs in VASP 6.6.1, with our own scripts for the search, the relaxations and the size correction", "known_error": "As it's run here, against 45 measured levels of 3d metals on a site (19 in Si or Ge), this method was 0.18 eV off on average, or 16% of the gap (101% at worst), where guessing mid-gap is 24% off. Any that it didn't find in the gap (7) count as at its edge. That missed our pass mark, since it often mistook the change from one guest to another. As it's run here, 30 levels of 3d metals were 0.18 eV from measured ones on average, or 21% of their mean depth. Any that it didn't find in the gap (5) count as at its edge. For impurities of all sorts it missed our pass mark in Ge, since it lacked over a fifth of the levels and it often mistook the change from one guest to another: 30 levels were 24% of the gap off on average, and mostly too high. The tests of the method as it's run here weren't blind: the calculation, and our rules for which values count, were refined after results on those cases had been seen, though nothing was fitted to them."}, "values": {"host_band_gap_eV": 0.72, "stable_charges": [0], "transition_levels": []}}, "DD-RSH-CAM": {"method": {"name": "DD-RSH-CAM supercell at one k-point, with the atoms relaxed from where r²SCAN+rVV10 left them after a search in PBEsol, and corrected for its size, with r²SCAN+rVV10's changes of energy in a larger supercell of 128 atoms at four k-points", "program": "Our DFT code, after the semilocal runs in VASP 6.6.1, with our own scripts for the search, the relaxations and the size correction", "known_error": "As it's run here, against 42 measured levels of 3d metals on a site (19 in Si or Ge), this method was 0.23 eV off on average, or 19% of the gap (89% at worst), where guessing mid-gap is 24% off. Any that it didn't find in the gap (7) count as at its edge. That missed our pass mark, since it often mistook the change from one guest to another. It gave no value for 3 more. As it's run here, 27 levels of 3d metals were 0.44 eV from measured ones on average, or 51% of their mean depth. We count that as a miss. Any that it didn't find in the gap (7) count as at its edge. It gave no value for 3 more, which may be the harder ones. For impurities of all sorts it missed our pass mark in Ge, since it lacked over a fifth of the levels and it often mistook the change from one guest to another: 30 levels were 23% of the gap off on average, and mostly too high. The tests of the method as it's run here weren't blind: the calculation, and our rules for which values count, were refined after results on those cases had been seen, though nothing was fitted to them."}, "values": {"host_band_gap_eV": 0.54, "stable_charges": [0], "transition_levels": []}}}, "agreement": "The functionals r²SCAN+rVV10, HSE06 and DD-RSH-CAM agree that this defect stays neutral, with no donor or acceptor level. These results aren't independent: the hybrids start from r²SCAN+rVV10's structures and spins, or from each other's, and try no other charge, and r²SCAN+rVV10 takes HSE06's band edges.", "formation_energy_from_the_elements_in_mid_gap": {"about": "The guest comes from its element at 0 K, and any atom that it replaces returns to its own, so no compound limits their chemical potentials. The Fermi level is in the middle of HSE06's gap, and each method has its own lowest charge there. The elements have r²SCAN's structures and magnetic orders in each method, but for weak moments and moves worth under 0.05 eV, and any change that r²SCAN found in a larger supercell is added in each. Unless it's noted otherwise, the r²SCAN and rev-vdW-DF2 values are VASP's, shifted by our DFT code's difference from it on single points in r²SCAN. The HSE06 value comes from the same code and supercells as its levels, with no dispersion forces. The rev-vdW-DF2 value comes from single points in VASP on r²SCAN's structures and spins, at each charge within 0.5 eV of the lowest in r²SCAN. HSE06's and rev-vdW-DF2's formation energies haven't been checked against measurements. HSE06's value rests on elemental Mn, and a hybrid is poorly suited to a magnetic metal.", "r²SCAN+rVV10": {"program": "VASP, shifted towards our DFT code", "charge": 0, "energy_eV": -0.17}, "HSE06": {"program": "our DFT code", "charge": 0, "energy_eV": -1.07, "by_charge_with_fermi_level_at_valence_band_top_eV": {"0": -1.07}}, "rev-vdW-DF2": {"program": "VASP, shifted towards our DFT code", "charge": 0, "energy_eV": 0.56}, "agreement": {"on_the_sign": "they disagree", "spread_eV": 1.63, "spread_as_percent_of_the_mean_size": 272}}, "explaining_quantities": {"about": "These are for the first supercell, and the charges that came out stable, except those whose energy is only an estimate. Each functional relaxes from the last one's structure, and stops once it's predicted to gain under 8 meV more (16 in r²SCAN, after its first step), so distances may be a few hundredths of an Å off its own minimum, or still the last one's. One k-point can split bonds that should be equal, by as much as 6% for a soft centre in a narrow gap, and so a splitting of that size doesn't show a real distortion. A guest's move off its site may be false too. Orbitals are Kohn–Sham ones at the supercell's one k-point, which misses the band edges, and count from that functional's own valence-band top with no correction for the cell's charge, so they aren't transition levels. The nearest atoms needn't all be bonded.", "host_band_edges_on_r²SCAN+rVV10's_structure_with_the_mean_potentials_aligned": {"r²SCAN+rVV10": {"valence_band_top_eV": 0.0, "conduction_band_bottom_eV": 0.57}, "HSE06": {"valence_band_top_eV": -0.12, "conduction_band_bottom_eV": 0.6}}, "host_static_permittivity_in_r²SCAN_principal_values": [215.4, 215.4, 215.4], "r²SCAN+rVV10": {"moments_and_shares": "within VASP's atomic spheres", "nearest_atoms_of_the_replaced_atom_Å": {"Se": [3.07, 3.07, 3.07, 3.07, 3.07, 3.07]}, "by_charge": {"0": {"nearest_atoms_Å": {"Se": [2.69, 2.69, 2.87, 2.87, 2.95, 2.96]}, "guest_off_its_site_Å": 0.03, "largest_move_of_a_host_atom_Å": 0.39, "the_cell's_moment_μB": 5, "moment_on_the_guest_μB": 4.46, "highest_filled_orbital": {"eV": -0.35, "percent_on_the_guest": 3}, "lowest_empty_orbital": {"eV": 0.93, "percent_on_the_guest": 0}}}}, "HSE06": {"moments_and_shares": "Hirshfeld's and Voronoi's, in our DFT code", "nearest_atoms_of_the_replaced_atom_Å": {"Se": [3.07, 3.07, 3.07, 3.07, 3.07, 3.07]}, "by_charge": {"0": {"nearest_atoms_Å": {"Se": [2.71, 2.71, 2.86, 2.86, 2.95, 2.96]}, "guest_off_its_site_Å": 0.04, "largest_move_of_a_host_atom_Å": 0.36, "the_cell's_moment_μB": 5, "moment_on_the_guest_μB": 4.64, "highest_filled_orbital": {"eV": -0.41, "percent_on_the_guest": 1}, "lowest_empty_orbital": {"eV": 1.11, "percent_on_the_guest": 0}}}}, "DD-RSH-CAM": {"moments_and_shares": "Hirshfeld's and Voronoi's, in our DFT code", "nearest_atoms_of_the_replaced_atom_Å": {"Se": [3.07, 3.07, 3.07, 3.07, 3.07, 3.07]}, "by_charge": {"0": {"nearest_atoms_Å": {"Se": [2.76, 2.76, 2.88, 2.88, 2.96, 2.96]}, "guest_off_its_site_Å": 0.03, "largest_move_of_a_host_atom_Å": 0.32, "the_cell's_moment_μB": 5, "moment_on_the_guest_μB": 4.75, "highest_filled_orbital": {"eV": -0.45, "percent_on_the_guest": 0}, "lowest_empty_orbital": {"eV": 0.93, "percent_on_the_guest": 0}}}}}, "structure": {"host": {"relaxed_in": "r²SCAN+rVV10", "relaxed_by": "our DFT code", "cell": {"a": 6.141}, "sites": [["Pb", "4a", 0, 0, 0], ["Se", "4b", 0.5, 0.5, 0.5]], "starting_structure": "a measured one from the Crystallography Open Database"}, "defect_in_r²SCAN+rVV10": {"supercell_vectors_Å": [[9.211, 0.0, -9.211], [0.0, 9.211, -9.211], [9.211, 9.211, 0.0]], "the_16_nearest_atoms_from_the_guest_by_charge_Å": {"0": [["Se", -0.03, 2.69, -0.03], ["Se", -0.03, -2.69, -0.04], ["Se", 2.87, 0.0, -0.02], ["Se", -0.02, 0.0, 2.87], ["Se", -2.95, 0.0, -0.04], ["Se", -0.04, 0.0, -2.96], ["Pb", -3.03, 3.04, -0.02], ["Pb", 0.01, -3.04, 3.03], ["Pb", -3.04, 0.0, 3.03], ["Pb", 3.03, -3.04, 0.01], ["Pb", 0.01, 3.05, 3.02], ["Pb", -3.03, -3.05, -0.02], ["Pb", 3.03, 3.05, 0.01], ["Pb", -0.01, 3.04, -3.03], ["Pb", -0.01, -3.04, -3.04], ["Pb", 3.03, 0.0, -3.05]]}}}, "notes": {"on all the methods": ["Charges from +3 to −1 were calculated, in a supercell of 54 atoms whose images lie 13.0 Å apart. There, at one mean-value k-point, away from Γ, VASP relaxed 34 defect structures with PBEsol, and then, with r²SCAN+rVV10, the best at each charge that the defect held. A relaxation stops, often at its first step in the second functional, once it is predicted to gain under 4 meV more in the first or 8 meV in the second (16 after its first step), and that gain is counted. One that runs out of steps may have up to 50 meV left. The size correction (after Kumagai and Oba) uses a static permittivity of over 200. Of the structures in PBEsol, 4 began from random distortions, at a charge of 0. Where PBEsol left other forms near the best there, the lowest few were relaxed in r²SCAN+rVV10 too. Last, one in PBEsol began from the best structure of a nearby charge. That stage found no clearly lower state that is counted. Since the first supercell's size can decide between close structures, two more of them, at a charge of 0, were relaxed in r²SCAN+rVV10 in a larger one too. No clearly lower state came of that.", "Only the nearest neighbours are listed, so longer bonds may be left out.", "Every value leaves out spin–orbit coupling, which in r²SCAN+rVV10 narrows the host's gap by 0.54 eV (95%).", "The host was relaxed with its symmetry kept. On a coarser k-mesh that both codes took, VASP's gap with the supercell's PAW files differs from our DFT code's in HSE06 by +0.020 eV (+2.7%), and in DD-RSH-CAM by +0.061 eV (+11.4%). The conduction-band bottom is set by our DFT code's gap, so depths below it from VASP's cells would change by as much against VASP's own.", "DD-RSH-CAM's share of exact exchange comes from the electronic permittivity in r²SCAN, and wasn't made self-consistent. Fitted to the screening in the random-phase approximation on r²SCAN's bands, its inverse range is 1.19 Å⁻¹.", "Spin–orbit coupling closes the host's gap in r²SCAN, or nearly does, and may invert its bands, so that gap's change may understate how far the edges move.", "The search can still miss a lower structure. In 91 settled defects of a random sample, twelve further random starting structures at each charge that they held lowered the least energy at some Fermi level by over 0.1 eV in 11, in r²SCAN's first supercell. The median of those falls was 0.4 eV (17% of the gap), and the largest 1.9 eV. Counting unstable charges too, 27 of 424 states fell by over 0.1 eV. This record's values include no such further random structures.", "To scale any error here, 0.1 eV is 14% of this crystal's gap in HSE06. The tests and other runs of ours that the methods' notes cite mostly used earlier builds of the programs."], "on r²SCAN+rVV10": ["Aligned by the mean electrostatic potential, HSE06's valence-band top lies 0.12 eV below r²SCAN+rVV10's, and its conduction-band bottom 0.03 eV above r²SCAN+rVV10's, whose gap is 0.57 eV with the supercell's settings. Unless it is said below, a deep level stays put while those edges move, so its depth changes by that edge's shift.", "With r²SCAN+rVV10, VASP also relaxed the states that are stable or nearly so in a larger supercell, of 128 atoms whose images lie 17.4 Å apart, and corrected them likewise. That changed their energies by +0.09 eV at 0. In that cell they and the perfect crystal were last relaxed with four k-points in place of one, which by itself changed their energies by up to 0.02 eV. The results include those changes, while the structures are the first cell's. Any other charge takes the change of the nearest one that was repeated. Counting from the valence-band top, the first cell alone gave no level in the gap.", "The defect is neutral at every Fermi level, with no level in the gap.", "At a charge of 0, with five unpaired electrons and 97% of the atoms' spin on one Mn, it has 6 Se at 2.69 to 2.96 Å, where Pb had 6 Se at 3.07 Å.", "Where Mn has a partly filled d or f shell, its levels are less sure, since r²SCAN misplaces such a shell.", "No formation energy is given at a charge of +3 or −1, where the spin that lay lowest in PBEsol had some of its charge in a band, so that the one that was kept may be an excited state.", "The chemical potentials rest on energies at 0 K in r²SCAN+rVV10, by our DFT code, of the elements, the host and any competing phases, each relaxed within its symmetry and searched for lower magnetic states in small cells. Those phases were picked from lists of known and predicted crystals by earlier calculations and learned potentials' estimates, so one may have been missed. Unmeasured cells that seem to be only the host with a little of the guest weren't counted.", "The formation energy depends only on the difference between the two chemical potentials, and other pairs may give the same."], "on HSE06": ["Our DFT code then relaxed the perfect cell and five of the defect's structures in HSE06, on the same lattice but without dispersion forces. The perfect cell's atoms hardly moved. The valence-band top is the perfect cell's highest level, moved by HSE06's step from its k-point to the true top, and the gap of 0.7 eV is HSE06's by our DFT code.", "At each structure's end our DFT code searched for a lower electronic state, with the net spin free. The atoms were held in that search, so it can miss a state that is lower only once they have moved. At a charge of −1 it found a state 4.14 eV lower, with a net moment of 6.0 μB, which isn't counted, since a carrier is in a band or a wide orbital there, which gains too much by exchange with itself in so small a cell.", "With r²SCAN+rVV10, VASP also relaxed the states that are stable or nearly so in a larger supercell, of 128 atoms whose images lie 17.4 Å apart, and corrected them likewise. That changed their energies by +0.09 eV at 0. In that cell they and the perfect crystal were last relaxed with four k-points in place of one, which by itself changed their energies by up to 0.02 eV. HSE06 wasn't run in that cell, and its energies at those charges are given the same changes. Any other charge takes the change of the nearest one that was repeated.", "The defect is neutral at every Fermi level, with no level found in the gap. No positive state was found to be stable in the gap. No negative state was found to be stable in the gap.", "Counting from the valence-band top, the study from r²SCAN+rVV10's energies, in the same gap, has no level in the gap.", "At a charge of 0, with five unpaired electrons and 93% of the atoms' spin on one Mn, it has 6 Se at 2.71 to 2.96 Å, where Pb had 6 Se at 3.07 Å.", "In HSE06 some of the charge is in a band at a charge of +3, so that state is left out.", "The defect's own relaxation in HSE06 gained 0.01 eV at 0 and 0.07 eV at −1.", "Where Mn has a partly filled d or f shell, its levels are less sure, since its starting structures and spins come from semilocal functionals, and a hybrid too can misplace such a shell."], "on DD-RSH-CAM": ["Our DFT code then relaxed the perfect cell and five of the defect's structures in DD-RSH-CAM, on the same lattice but without dispersion forces. The perfect cell's atoms hardly moved. The valence-band top is the perfect cell's highest level, moved by DD-RSH-CAM's step from its k-point to the true top, and the gap of 0.5 eV is DD-RSH-CAM's by our DFT code. DD-RSH-CAM's share of exact exchange falls from 100% at short range to 6% at long range, which is the inverse of the crystal's electronic permittivity, and is half way between at 0.4 Å.", "At each structure's end our DFT code searched for a lower electronic state, with the net spin free. The atoms were held in that search, so it can miss a state that is lower only once they have moved. At a charge of −1 it found a state 5.68 eV lower, with a net moment of 6.0 μB, which isn't counted, since a carrier is in a band or a wide orbital there, which gains too much by exchange with itself in so small a cell.", "With r²SCAN+rVV10, VASP also relaxed the states that are stable or nearly so in a larger supercell, of 128 atoms whose images lie 17.4 Å apart, and corrected them likewise. That changed their energies by +0.09 eV at 0. In that cell they and the perfect crystal were last relaxed with four k-points in place of one, which by itself changed their energies by up to 0.02 eV. DD-RSH-CAM wasn't run in that cell, and its energies at those charges are given the same changes. Any other charge takes the change of the nearest one that was repeated.", "The defect is neutral at every Fermi level, with no level found in the gap. No positive state was found to be stable in the gap. No negative state was found to be stable in the gap.", "Counting from the valence-band top, the study from r²SCAN+rVV10's energies, in HSE06's gap of 0.7 eV, has no level in the gap.", "At a charge of 0, with five unpaired electrons and 95% of the atoms' spin on one Mn, it has 6 Se at 2.76 to 2.96 Å, where Pb had 6 Se at 3.07 Å.", "In DD-RSH-CAM some of the charge is in a band at a charge of +3, so that state is left out.", "The defect's own relaxation in DD-RSH-CAM gained 0.03 eV at 0 and 0.21 eV at −1.", "Where Mn has a partly filled d or f shell, its levels are less sure, since its starting structures and spins come from semilocal functionals, and a hybrid too can misplace such a shell."]}, "run_times": ["HSE06 single point, with a search for lower states, in our DFT code (54 atoms): 352 s on 8 vCPUs (AMD EPYC).", "HSE06 relaxation, with a search for lower states, in our DFT code, 6 runs (54 atoms): 225 to 5,141 s each on 8 vCPUs (Intel Xeon).", "HSE06 band edges of the host in our DFT code (2 atoms): 8 s on 16 vCPUs (AMD EPYC).", "DD-RSH-CAM single point, with a search for lower states, in our DFT code (54 atoms): 662 s on 8 vCPUs (Intel Xeon).", "DD-RSH-CAM relaxation, with a search for lower states, in our DFT code, 6 runs (54 atoms): 717 to 8,314 s each on 8 vCPUs (AMD EPYC, Intel Xeon).", "DD-RSH-CAM band edges of the host in our DFT code (2 atoms): 8 s on 16 vCPUs (AMD EPYC).", "HSE06 single point of a reference in our DFT code, 2 runs (1 to 29 atoms): 21 to 716 s each on 8 vCPUs (AMD EPYC).", "r²SCAN+rVV10 single point, with a search for lower states, in our DFT code, 2 runs (54 atoms): 171 to 239 s each on 8 vCPUs (Intel Xeon).", "r²SCAN+rVV10 single point of a reference in our DFT code, 2 runs (1 to 29 atoms): 14 to 79 s each on 8 vCPUs (AMD EPYC, Intel Xeon)."]}